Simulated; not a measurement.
{"formula": "ZrNiIrSn", "space_group": "F-43m", "property": "orbital make-up of the electronic states", "method": {"name": "r²SCAN, with Löwdin's projections of the states", "program": "our DFT code", "known_error": "In our tests on 61 crystals, our DFT code and VASP agreed within 0.05 eV on a centre and 1 point on a share nine times in ten, but another choice of orbitals often changes a share by 10 to 60% of itself, and typically moves a centre by 0.1 eV, or by 0.3 for an early metal's d and 0.7 for a metal's p."}, "notes": ["Our DFT code projects the states on free atoms' orbitals, made orthogonal by Löwdin's method, and our own script averages over energy, so counts and shares are approximate.", "A shell's centre is the mean energy of the middle 80% of its filled states, over all its element's atoms, and its marks are the means around their 10% and 90% points. Its count includes its share of the bonds, so a formally empty shell has one too.", "Energies are from the Fermi level, and states are counted down to −12 eV, or −17 for Zr 4d, Sn 5s and Sn 5p. A shell may have gaps between its marks, so its centre is a mean and needn't be a level. Weight in a distant band can pull a mark far out, and the centre too.", "Densities of states are of both spins, and are converged to about 5%, except beside narrow peaks and in dips. Those at the Fermi level are averaged over about 0.1 eV, so beside a steep edge they take in its tail.", "The rest of the states lies in shells that aren't named, such as most elements' outer s, or in no orbital, as between the atoms. Most metals' empty p shells aren't projected on, so their neighbours' counts and shares take in part of that weight.", "These states are calculated without spin–orbit coupling, which would split Ir 5d and Sn 5p."], "values": {"filled_shells": {"Zr 4d": {"electrons_per_atom": 3.1, "centre_eV": -3.24, "lower_mark_eV": -6.3, "upper_mark_eV": -0.9}, "Ni 3d": {"electrons_per_atom": 9.0, "centre_eV": -1.76, "lower_mark_eV": -3.1, "upper_mark_eV": -0.5}, "Ir 5d": {"electrons_per_atom": 8.1, "centre_eV": -3.26, "lower_mark_eV": -5.1, "upper_mark_eV": -1.3}, "Sn 5s": {"electrons_per_atom": 1.3, "centre_eV": -8.99, "lower_mark_eV": -10.1, "upper_mark_eV": -4.1}, "Sn 5p": {"electrons_per_atom": 3.0, "centre_eV": -4.33, "lower_mark_eV": -6.3, "upper_mark_eV": -1.3}}, "states_at_the_fermi_level_per_eV_per_atom": 0.72, "mean_states_per_eV_per_atom_in_ranges_from_the_fermi_level": {"−1.5 to 0 eV": 0.66, "−0.3 to 0 eV": 0.82, "0 to 0.3 eV": 0.68, "0 to 1.5 eV": 0.4}, "shares_at_the_fermi_level_percent": {"Ni 3d": 40, "Zr 4d": 23, "Ir 5d": 18, "Sn 5p": 13, "Sn 5s": 1, "the rest": 6}, "states_at_the_fermi_level_per_eV_per_atom_of_its_element": {"Zr 4d": 0.66, "Ni 3d": 1.15, "Ir 5d": 0.52, "Sn 5s": 0.039, "Sn 5p": 0.36}}, "structure": {"cell": {"a": 6.422}, "sites": [["Zr", "4a", 0, 0, 0], ["Ni", "4c", 0.25, 0.25, 0.25], ["Ir", "4d", 0.75, 0.75, 0.75], ["Sn", "4b", 0.5, 0.5, 0.5]], "relaxed_in": "r²SCAN", "starting_structure": "a calculated one from the Alexandria database"}, "ground_state": {"method": "r²SCAN", "program": "our DFT code", "energy_above_hull_meV_per_atom": 135, "magnetic_order": "none"}, "notes_on_the_results": {"notes": ["Within 1.5 eV of the Fermi level the density of states, per eV and atom and averaged over about 0.1 eV, is highest (1.94) at the lower end of that range. Within 1.5 eV of the Fermi level it is lowest (0.054) at −0.95 eV."]}, "run_times": {"this_property": ["Our DFT code, r²SCAN single point with density of states (4 atoms, 10×10×10 k-mesh, 18×18×18 k-mesh for the density of states): 47 s on 4 vCPUs (Intel Xeon)."]}}